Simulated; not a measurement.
{"formula": "Ta2CS2", "space_group": "P-3m1", "property": "Seebeck coefficient against doping and temperature", "of": {"carriers": "electrons"}, "method": {"name": "Boltzmann equation at a constant relaxation time, on HSE06's bands with spin–orbit coupling, as our own script fitted them to its levels and r²SCAN's", "program": "The DFT code and BoltzTraP2 26.3.1", "known_error": "In our tests on five undoped semimetals at 300 K, it had the wrong sign in two, and missed the measured coefficients by 8 to 79 μV/K, while it gave another, Fe₂VAl, a false gap of about 1 eV. In later tests with the DFT code on ScAs and WSi₂, whose bands overlap by over 1 eV, it had the right signs, and missed their small coefficients by up to 7 μV/K. Our only test on a doped crystal whose bands overlap by over 0.1 eV in r²SCAN was Cu₃SbSe₄, which is really a semiconductor, and there it missed measured coefficients by up to 370 μV/K."}, "notes": ["Each mass is that of one parabolic band with as many electrons and the same conductivity or Seebeck coefficient. Those are of the electrons alone, and count the undoped crystal's own among them.", "While one sign of carrier conducts, the coefficient depends on how the relaxation time changes with energy, and not on its length. The second set of values has scattering in proportion to the density of states, which in doped crystals missed measurements by more, nearly always falling short, and sometimes had the wrong sign. Among undoped semimetals it had the measured sign in CoSi, NbP, NbAs, TaAs and ScAs, but on r²SCAN's bands not in Fe₂VAl.", "Doping only moves the Fermi level in the static crystal's bands, which is crude at 10²¹ per cm³. Phonon drag and polarons are left out, and whether the crystal can be so doped or so heated isn't calculated."], "caution": "Some of these results are doubtful; see the notes after them.", "structure": {"cell": {"a": 3.275, "c": 8.623}, "sites": [["Ta", "2d", "1/3", "2/3", 0.1369], ["C", "1a", 0, 0, 0], ["S", "2d", "1/3", "2/3", 0.6769]], "relaxed_in": "r²SCAN+rVV10", "starting_structure": "a calculated one from the Materials Project"}, "values": {"seebeck_coefficient_microvolt_per_K": null}, "ground_state": {"method": "r²SCAN+rVV10", "program": "dft", "energy_above_hull_meV_per_atom": 14, "magnetic_order": "none"}, "notes_on_the_results": {"notes": ["The interpolation misses further points by about 15 meV and puts a band edge 57 meV beyond every calculated level, which is more than our check allows. So the figures are only a guide, and aren't counted as this crystal's values.", "The bands are r²SCAN's, corrected by a fit to HSE06's own levels at 74 k-points. Near the edges the fit misses a point that is left out of it by about 4 meV, on average.", "The bands have an overlap of 1.54 eV, against an overlap of 1.23 eV in r²SCAN with spin–orbit coupling. A narrow gap or an overlap can change much with the method, and these results with it.", "Within 0.3 eV of their bottom, the conduction bands have minima at A (one valley) and at a point near k = (0.14, 0.13, 0.42) (6 valleys, 0.20 eV higher). Here k is in the reciprocal axes of the conventional cell. Valleys with a barrier of under 15 meV between them count as one.", "BoltzTraP2 interpolated the bands from 574 k-points that symmetry leaves distinct, and misses further points in and around the overlap by about 15 meV.", "If the real crystal has a gap, even HSE06 may leave it too narrow or closed, since the structure was relaxed without one, which can move the bonds that set it.", "The undoped crystal's own electrons and holes change the coefficient by 10 μV/K or more up to 10²¹ per cm³ at 300 K, up to 10²¹ at 600 K and up to 10²¹ at 900 K, and the second set's often at heavier doping and lower temperature too. Those values hang on the overlap, and on giving electrons and holes the same relaxation time.", "The undoped values hang on the overlap, and the coefficient above all on the assumption that electrons and holes have the same relaxation time.", "The values without an axis are for grains of all orientations side by side. It can conduct under 5% as well along c as it does at best, so the coefficient there is of little use, and a few carriers of the other sign can set it.", "The highest power factor is sought among the dopings of 10¹⁷ to 10²¹ per cm³ that give the coefficient the carriers' own sign, and leave the Fermi level within 0.5 eV of the overlap. At 300, 600 and 900 K it is still rising at one of those limits. At 300, 600 and 900 K its coefficient is under 100 μV/K in size, so the carriers' own conduction of heat would leave a poor thermoelectric.", "The remaining notes are on the crystal's structure and ground state.", "The crystal lies 14 meV per atom above another structure of this formula, one from our own calculations in space group P3m1."]}, "run_times": {"this_property": ["r²SCAN single point, 2 runs (5 atoms): 5 s (144 k-points) and 10 s (1,125 k-points) on 4 vCPUs (AMD EPYC).", "r²SCAN single point with band energies (5 atoms, 576 k-points, bands at 323 k-points): 12 s on 4 vCPUs (AMD EPYC).", "r²SCAN+SOC single point with band energies, 6 runs (5 atoms, 845 k-points): from 7 s (bands at 8 k-points) to 16 s (bands at 258 k-points) on 16 vCPUs (AMD EPYC), summing to 67 s.", "Gaussian-process model of a hybrid's correction to the bands, 4 runs: 1 s each on 4 vCPUs, summing to 4 s.", "HSE06+SOC single point with band energies, 3 runs (5 atoms, 144 k-points, light settings): from 4.5 min (bands at 17 k-points) to 5.4 min (bands at 21 k-points) on 16 vCPUs (AMD EPYC), summing to 15 min.", "BoltzTraP2, band interpolation and Boltzmann transport (5 atoms, 8 bands, 574 irreducible k-points): 11 s on 4 vCPUs (AMD EPYC).", "BoltzTraP2, band interpolation and search for valleys (5 atoms, 8 bands, 574 irreducible k-points): 7 s on 4 vCPUs (AMD EPYC).", "Together these used 4.4 vCPU-hours."]}}